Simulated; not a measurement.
{"formula": "InGa3As4", "space_group": "P-43m", "property": "Seebeck coefficient against doping and temperature", "of": {"carriers": "holes"}, "method": {"name": "Boltzmann equation at a constant relaxation time, on HSE06's bands with spin–orbit coupling, as our own script fitted them to its levels and r²SCAN's", "program": "The DFT code and BoltzTraP2 26.3.1", "known_error": "In our tests on 16 doped crystals with gaps under 1 eV in r²SCAN, it missed 66 measured coefficients by 20 μV/K in the median, and nine in ten by under 70."}, "notes": ["BoltzTraP2 interpolated the bands from 81 k-points that symmetry leaves distinct, and misses further points near the edges by about 1 meV.", "Each mass is that of one parabolic band with as many holes and the same conductivity or Seebeck coefficient.", "While one sign of carrier conducts, the coefficient depends on how the relaxation time changes with energy, and not on its length. The second set of values has scattering in proportion to the density of states, which in doped crystals missed measurements by more, nearly always falling short, and sometimes had the wrong sign.", "Doping only moves the Fermi level in the static crystal's bands, which is crude at 10²¹ per cm³. Phonon drag and polarons are left out, and whether the crystal can be so doped or so heated isn't calculated."], "caution": "Some of these results are doubtful; see the notes after them.", "structure": {"cell": {"a": 5.757}, "sites": [["In", "1a", 0, 0, 0], ["Ga", "3c", 0, 0.5, 0.5], ["As", "4e", 0.2596, 0.2596, 0.2596]], "relaxed_in": "r²SCAN+rVV10", "starting_structure": "an ordered model of a disordered alloy, made by putting other elements into a structure from the Materials Project or the Crystallography Open Database and relaxing it with the learned potential PET-OMat"}, "values": {"net_doping_per_cm3": [1e+18, 1e+19, 1e+20, 1e+21], "seebeck_coefficient_microvolt_per_K": {"300 K": [440, 249, 98, 35], "600 K": [549, 353, 178, 69], "900 K": [602, 422, 237, 100]}, "seebeck_coefficient_with_scattering_by_density_of_states_microvolt_per_K": {"300 K": [379, 191, 53, 12], "600 K": [476, 281, 111, 28], "900 K": [113, 335, 159, 45]}, "conductivity_over_relaxation_time_1e18_per_ohm_m_s": {"300 K": [0.066, 0.65, 6.0, 53], "600 K": [0.061, 0.61, 5.8, 52], "900 K": [0.059, 0.58, 5.6, 51]}, "undoped_seebeck_coefficient_microvolt_per_K": {"600 K": -545, "900 K": -348}, "undoped_seebeck_coefficient_with_scattering_by_density_of_states_microvolt_per_K": {"600 K": -728, "900 K": -475}, "undoped_conductivity_over_relaxation_time_1e18_per_ohm_m_s": {"600 K": 0.00055, "900 K": 0.018}, "undoped_carriers_of_each_sign_per_cm3": {"600 K": 1200000000000000.0, "900 K": 4.5e+16}, "fermi_level_below_the_valence_band_top_eV": {"300 K": [-0.07, 0.0, 0.11, 0.39], "600 K": [-0.19, -0.07, 0.08, 0.37], "900 K": [-0.35, -0.17, 0.03, 0.36]}, "conductivity_mass_in_electron_masses": {"300 K": [0.43, 0.43, 0.47, 0.53], "600 K": [0.46, 0.47, 0.48, 0.54], "900 K": [0.49, 0.49, 0.5, 0.55]}, "seebeck_mass_in_electron_masses": {"300 K": [0.66, 0.67, 0.76, 1.2], "600 K": [0.77, 0.78, 0.85, 1.2], "900 K": [0.88, 0.89, 0.94, 1.2]}, "highest_power_factor_over_relaxation_time_1e10_W_per_m_K2_s": {"300 K": 6.8, "600 K": 25, "900 K": 51}, "doping_at_that_power_factor_per_cm3": {"300 K": 6e+20, "600 K": 8e+20, "900 K": 1e+21}, "seebeck_coefficient_at_that_power_factor_microvolt_per_K": {"300 K": 47, "600 K": 77, "900 K": 100}, "with_a_coefficient_of_at_least_100_microvolt_per_K": {"highest_power_factor_over_relaxation_time_1e10_W_per_m_K2_s": {"300 K": 5.8, "600 K": 24}, "doping_at_that_power_factor_per_cm3": {"300 K": 9e+19, "600 K": 4e+20}, "seebeck_coefficient_at_that_power_factor_microvolt_per_K": {"300 K": 102, "600 K": 101}}, "gap_of_these_bands_eV": 0.89}, "ground_state": {"method": "r²SCAN+rVV10", "program": "dft", "energy_above_hull_meV_per_atom": 20, "magnetic_order": "none"}, "notes_on_the_results": {"notes": ["The bands are r²SCAN's, corrected by a fit to HSE06's own levels at 34 k-points. Near the edges the fit misses a point that is left out of it by about 1 meV, on average.", "The bands have a gap of 0.89 eV, against a gap of 0.53 eV in r²SCAN with spin–orbit coupling. HSE06 was made self-consistent on a thin k-mesh, which can widen a narrow gap by about 0.05 eV.", "Within 0.3 eV of their top, the valence bands have maxima at Γ (one valley, shared by 2 bands).", "The undoped crystal's own electrons and holes change the coefficient by 10 μV/K or more up to 10¹⁸ per cm³ at 900 K, and the second set's often at heavier doping and lower temperature too. Those values hang on the gap, and on giving electrons and holes the same relaxation time.", "The undoped values hang on the gap, and the coefficient above all on the assumption that electrons and holes have the same relaxation time. At 600 and 900 K they hold only for a perfect crystal, since a real one's defects can outnumber so few carriers. At 300 K the gap is too wide for the sums to give them.", "The highest power factor is sought among the dopings of 10¹⁷ to 10²¹ per cm³ that give the coefficient the carriers' own sign, and leave the Fermi level within 0.5 eV of the gap. At 900 K it is still rising at one of those limits. At 300 and 600 K its coefficient is under 100 μV/K in size, so the carriers' own conduction of heat would leave a poor thermoelectric.", "The remaining notes are on the crystal's structure and ground state.", "At its size, the gap in r²SCAN+rVV10 is typically 20 to 40% too narrow, by our tests, and can be under half the real one."]}, "run_times": {"this_property": ["r²SCAN single point, 2 runs (8 atoms): 5 s (54 k-points) and 7 s (256 k-points) on 4 vCPUs (AMD EPYC).", "r²SCAN single point with band energies, 2 runs (8 atoms, 128 k-points): 5 s (bands at 2 k-points) and 11 s (bands at 48 k-points) on 4 vCPUs (AMD EPYC).", "r²SCAN+SOC single point with band energies, 3 runs (8 atoms, 5×5×5 k-mesh): from 11 s (bands at 19 k-points) to 23 s (bands at 59 k-points) on 16 vCPUs (AMD EPYC), summing to 55 s.", "r²SCAN+SOC single point with band energies, 2 runs (8 atoms, 5×5×5 k-mesh): 16 s (bands at 8 k-points) and 20 s (bands at 4 k-points) on 4 vCPUs (AMD EPYC).", "Gaussian-process model of a hybrid's correction to the bands, 3 runs: 2 s each on 4 vCPUs (AMD EPYC), summing to 6 s.", "HSE06+SOC single point with band energies, 2 runs (8 atoms, 3×3×3 k-mesh, light settings): 1.9 min (bands at 12 k-points) and 3.5 min (bands at 18 k-points) on 16 vCPUs (AMD EPYC).", "BoltzTraP2, band interpolation and Boltzmann transport (8 atoms, 14 bands, 81 irreducible k-points): 10 s on 4 vCPUs (AMD EPYC).", "BoltzTraP2, band interpolation and search for valleys (8 atoms, 14 bands, 81 irreducible k-points): 9 s on 4 vCPUs (AMD EPYC).", "Together these used 1.8 vCPU-hours."]}}